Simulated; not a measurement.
{"material": "amorphous SiO₂/largely crystalline HfO₂ with an oxide layer of 75% Na and 25% Ti", "family": "dipole layers between amorphous silica and largely crystalline hafnia", "design": {"dopant": "Ti", "codopant": "Na", "share": 75}, "added_cations_1e14_per_cm2": {"Na": 5.44, "Ti": 1.81}, "method": "Learned potentials made this structure. NEP89 quenched the two films, and PET-MAD relaxed them, and then, with every mass set to 25 u, melted the middle of the stack at 5000 K, held it at 3200 K for 4.5 ps, cooled it to 1400 K in 9 ps and then to 100 K, and relaxed it. r²SCAN at 500 eV (PAW, Γ point, dipole correction) then relaxed it for up to 12 steps, towards 0.12 eV/Å. Atoms tagged 0 stayed where the potentials put them, and those tagged 2 moved as one body. The undoped stacks' and crystalline oxides' values were calculated beforehand in the DFT code, with the same PAW files. A threshold shift is the vacuum step of a blank, which is the same stack with a layer of HfO₂, less this stack's.", "check_against_measurements": "This method missed its check: for six elements, differences between mean shifts were 0.32 V off, where 0.25 was allowed and predicting no change gives 0.44. That supports a large change's direction, and not its size. The other quantities are unchecked. No measured shift was compared for Na. Measured with Ti alone, in other stacks: about +0.25 V for 1 nm of its oxide (Maeng et al., Applied Physics Letters 96, 082905, 2010).", "limits": "There is no silicon channel, gate metal or fixed charge, and the layer was put at the interface by hand. The potentials have no explicit long-range electrostatics. PET-MAD's energies favour large dipoles more than r²SCAN's do, so it probably exaggerates differences between layers. The slab's free faces can set its gap. The melt's height is fixed by an assumed volume for each oxide, which the added thickness mostly repeats.", "note": "This is one small glass. Its step scatters from glass to glass by 0.6 to 1.2 V, depending on the layer, so only the mean of many is a prediction. A state's shares are as the DFT code divides it among the atoms, and another division would give other shares.", "zero_of_the_shifts": "The blank only adds HfO₂ to HfO₂, which should shift nothing, yet its vacuum step lies 0.26 ± 0.05 V from that of the stack with no layer, for an unknown cause. So the zero of these shifts is unsure by about that much, and those from the blank were mostly more negative than the measured ones.", "threshold_shift_of_all_cells_V": {"mean": -1.309, "standard_error": 0.075, "cells": 128, "mean_from_the_stack_with_no_layer": -1.045}, "r2SCAN": {"vacuum_step_hafnia_less_silica_eV": -0.032, "slab_gap_eV": 2.703, "highest_filled_state_shares": {"O": 0.93, "Si": 0.05, "Hf": 0.0, "Na": 0.02, "Ti": 0.0}, "lowest_empty_state_shares": {"O": 0.23, "Si": 0.01, "Hf": 0.04, "Na": 0.01, "Ti": 0.72}, "threshold_shift_V": -1.385, "largest_force_left_eV_per_angstrom": 0.056, "dopants": {"Na": {"effective_coordination_number": 4.08, "oxygen_bond_angstrom": 2.313, "share_of_its_oxygens_on_Si": 0.67, "share_of_its_oxygens_on_Hf": 0.38}, "Ti": {"effective_coordination_number": 4.77, "oxygen_bond_angstrom": 1.882, "share_of_its_oxygens_on_Si": 0.33, "share_of_its_oxygens_on_Hf": 0.56}}, "Si_O_Si_bridges": 40, "oxygens_on_one_Si": 15, "O_O_bonds": 0}, "structure_from_the_learned_potentials": {"cell_angstrom": [10.5, 10.5, 28.0], "elements": "O O O O O O Si O O O O O Si Si O O Si O O Si O O Si Si O O O Si O Si Si O O O O O Si O O O Si O O Si Si Si O Si Si Si Si Si O O Si Si O O O O O Si O O Si O O O O O O O Hf O Hf Hf O Hf Hf Hf O Hf O O O O O O O Hf Hf O Hf Hf O O O O Hf O O O Hf O O O O Hf O O O O O Hf O O O Hf Hf Hf O Hf O O O Hf Hf O O O O O O O O O O Hf Hf O O O Hf O O Na Na Na O O Ti O O Na Na Ti Na O O", "tags": "110111010000111101000011111101010110011010100010111110011111100110000001211121212222122121212111212211212112111221112111122221221122122221211122111111111111111", "positions_angstrom": [[8.203, 4.091, 11.146], [2.738, 0.89, 12.883], [5.738, 10.232, 6.118], [7.723, 6.779, 11.139], [7.275, 3.988, 16.872], [3.801, 2.94, 11.839], [6.43, 6.566, 7.346], [3.021, 7.65, 11.363], [1.25, 0.537, 7.231], [0.655, 1.933, 5.111], [3.642, 8.702, 6.556], [6.142, 5.999, 8.868], [6.5, 1.163, 14.205], [6.21, 6.93, 10.317], [10.054, 1.341, 8.937], [7.14, 7.851, 13.528], [0.728, 7.141, 7.747], [2.178, 1.645, 9.357], [9.621, 7.134, 5.201], [8.644, 1.46, 8.086], [10.139, 5.967, 7.505], [3.02, 0.403, 5.438], [6.466, 4.008, 15.45], [9.239, 10.001, 13.508], [2.331, 9.233, 14.113], [8.848, 9.168, 12.13], [9.579, 6.822, 13.083], [3.676, 6.31, 12.027], [0.461, 9.756, 5.006], [8.277, 7.633, 12.414], [0.999, 1.764, 8.268], [5.18, 6.108, 11.407], [2.16, 6.698, 7.095], [1.231, 7.342, 9.311], [7.96, 0.405, 13.988], [4.944, 6.432, 6.632], [1.363, 0.512, 5.615], [7.773, 2.514, 8.976], [9.57, 8.895, 14.654], [7.773, 0.113, 7.859], [3.296, 0.425, 9.405], [8.379, 9.39, 5.689], [5.554, 1.128, 12.829], [7.14, 9.61, 6.746], [4.124, 10.233, 6.496], [3.674, 7.267, 7.267], [8.333, 1.323, 11.278], [10.28, 2.947, 6.096], [2.703, 7.949, 9.812], [10.033, 7.296, 14.655], [1.721, 0.201, 13.988], [8.108, 2.675, 10.564], [2.635, 5.17, 11.533], [0.056, 8.493, 7.152], [9.87, 8.713, 5.699], [4.093, 1.378, 12.138], [0.948, 3.183, 11.474], [2.497, 9.549, 9.642], [6.893, 2.74, 14.48], [1.065, 7.049, 15.034], [0.179, 0.275, 13.28], [9.252, 5.818, 6.148], [8.962, 2.128, 6.634], [5.94, 8.455, 10.243], [2.316, 3.657, 12.068], [9.746, 4.379, 5.505], [3.961, 7.389, 8.862], [6.796, 8.162, 7.41], [7.65, 5.815, 6.554], [4.055, 0.388, 7.989], [0.745, 3.134, 7.411], [4.279, 0.685, 10.659], [5.176, 6.61, 21.464], [8.6, 4.106, 19.03], [5.125, 0.369, 17.291], [8.762, 5.608, 17.613], [5.176, 2.726, 22.938], [6.882, 8.105, 18.809], [3.426, 4.022, 22.568], [1.6, 0.375, 17.466], [1.676, 2.726, 22.94], [6.927, 9.273, 22.565], [10.426, 0.243, 21.179], [6.926, 2.772, 20.983], [10.299, 1.631, 17.319], [5.178, 7.978, 22.935], [5.176, 10.418, 22.99], [3.17, 9.466, 16.871], [3.424, 2.771, 20.983], [2.97, 7.942, 15.443], [3.426, 9.272, 22.565], [5.173, 9.362, 18.616], [6.924, 4.022, 22.568], [10.392, 2.974, 18.828], [8.919, 6.605, 15.632], [1.853, 4.168, 18.882], [3.426, 0.244, 21.176], [6.929, 1.36, 17.454], [8.674, 6.608, 21.466], [10.43, 8.023, 20.979], [1.758, 9.409, 19.029], [8.708, 1.582, 19.318], [10.426, 9.27, 22.566], [1.608, 1.616, 19.241], [3.427, 5.495, 21.178], [0.011, 6.794, 17.612], [5.174, 1.527, 19.325], [1.676, 6.608, 21.463], [10.445, 4.383, 17.277], [6.671, 5.451, 14.782], [4.826, 3.864, 15.566], [8.676, 7.977, 22.936], [8.676, 10.419, 22.994], [6.88, 2.928, 18.793], [2.249, 3.69, 13.74], [4.938, 7.675, 15.591], [10.427, 2.77, 20.986], [8.681, 0.202, 17.711], [10.482, 8.305, 18.922], [3.519, 2.864, 18.922], [8.63, 9.371, 19.172], [5.177, 1.359, 21.465], [3.427, 8.021, 20.981], [1.676, 5.168, 22.991], [5.176, 5.168, 22.992], [6.884, 7.496, 15.482], [1.676, 1.358, 21.467], [8.677, 2.727, 22.94], [6.963, 6.635, 17.392], [5.132, 3.973, 18.69], [8.672, 5.168, 22.994], [6.925, 5.494, 21.178], [1.698, 6.837, 19.388], [6.93, 8.023, 20.98], [1.676, 7.976, 22.934], [6.928, 0.246, 21.177], [1.677, 10.418, 22.993], [3.42, 8.188, 18.826], [10.425, 4.022, 22.569], [10.415, 9.624, 17.318], [5.12, 6.985, 19.356], [8.653, 6.845, 19.303], [8.678, 1.36, 21.468], [10.424, 5.494, 21.18], [1.588, 0.913, 15.414], [0.624, 3.033, 15.461], [10.212, 5.178, 11.298], [6.81, 4.943, 12.598], [3.611, 6.237, 13.687], [3.462, 1.55, 17.376], [3.346, 4.65, 14.802], [2.928, 6.905, 17.292], [7.302, 9.174, 16.925], [6.741, 10.25, 11.046], [0.175, 1.145, 11.211], [1.49, 5.63, 17.77], [4.93, 5.711, 17.429], [2.376, 4.757, 16.232], [5.589, 0.468, 15.323]]}, "structure_after_r2SCAN": {"cell_angstrom": [10.5, 10.5, 28.0], "elements": "O O O O O O Si O O O O O Si Si O O Si O O Si O O Si Si O O O Si O Si Si O O O O O Si O O O Si O O Si Si Si O Si Si Si Si Si O O Si Si O O O O O Si O O Si O O O O O O O Hf O Hf Hf O Hf Hf Hf O Hf O O O O O O O Hf Hf O Hf Hf O O O O Hf O O O Hf O O O O Hf O O O O O Hf O O O Hf Hf Hf O Hf O O O Hf Hf O O O O O O O O O O Hf Hf O O O Hf O O Na Na Na O O Ti O O Na Na Ti Na O O", "tags": "110111010000111101000011111101010110011010100010111110011111100110000001211121212222122121212111212211212112111221112111122221221122122221211122111111111111111", "positions_angstrom": [[8.189, 4.004, 11.197], [2.629, 0.775, 12.792], [5.738, 10.232, 6.118], [7.654, 6.695, 11.049], [7.056, 3.814, 16.753], [3.699, 2.846, 11.778], [6.43, 6.566, 7.346], [2.96, 7.583, 11.344], [1.25, 0.537, 7.231], [0.655, 1.933, 5.111], [3.642, 8.702, 6.556], [6.142, 5.999, 8.868], [6.38, 1.03, 14.145], [6.138, 6.896, 10.307], [10.056, 1.316, 8.913], [7.02, 7.738, 13.416], [0.728, 7.141, 7.747], [2.188, 1.626, 9.334], [9.621, 7.134, 5.201], [8.644, 1.46, 8.086], [10.139, 5.967, 7.505], [3.02, 0.403, 5.438], [6.287, 3.858, 15.318], [9.128, 9.891, 13.43], [2.17, 9.072, 13.949], [8.737, 9.08, 12.043], [9.468, 6.716, 12.972], [3.581, 6.2, 11.943], [0.461, 9.756, 5.006], [8.179, 7.549, 12.327], [0.999, 1.764, 8.268], [5.098, 6.033, 11.35], [2.16, 6.698, 7.095], [1.209, 7.326, 9.306], [7.84, 0.266, 13.941], [4.944, 6.432, 6.632], [1.363, 0.512, 5.615], [7.786, 2.517, 8.977], [9.478, 8.768, 14.551], [7.773, 0.113, 7.859], [3.269, 0.389, 9.381], [8.379, 9.39, 5.689], [5.46, 1.035, 12.762], [7.14, 9.61, 6.746], [4.124, 10.233, 6.496], [3.674, 7.267, 7.267], [8.306, 1.224, 11.228], [10.28, 2.947, 6.096], [2.681, 7.927, 9.802], [9.89, 7.154, 14.557], [1.601, 0.056, 13.875], [8.098, 2.607, 10.575], [2.567, 5.076, 11.362], [0.056, 8.493, 7.152], [9.87, 8.713, 5.699], [4.001, 1.288, 12.092], [0.866, 3.105, 11.208], [2.456, 9.52, 9.612], [6.791, 2.597, 14.39], [0.919, 6.869, 14.913], [0.057, 0.174, 13.182], [9.252, 5.818, 6.148], [8.962, 2.128, 6.634], [5.865, 8.421, 10.27], [2.2, 3.565, 11.889], [9.746, 4.379, 5.505], [3.961, 7.389, 8.862], [6.796, 8.162, 7.41], [7.65, 5.815, 6.554], [4.055, 0.388, 7.989], [0.745, 3.134, 7.411], [4.253, 0.61, 10.625], [4.952, 6.366, 21.299], [8.392, 3.889, 18.887], [4.908, 0.184, 17.18], [8.551, 5.394, 17.47], [4.951, 2.482, 22.772], [6.667, 7.884, 18.662], [3.201, 3.778, 22.402], [1.386, 0.168, 17.34], [1.452, 2.482, 22.775], [6.703, 9.029, 22.4], [10.202, -0.001, 21.014], [6.702, 2.528, 20.818], [10.082, 1.422, 17.151], [4.954, 7.734, 22.77], [4.951, 10.174, 22.824], [2.973, 9.275, 16.733], [3.2, 2.527, 20.817], [2.803, 7.797, 15.313], [3.202, 9.028, 22.4], [4.969, 9.135, 18.453], [6.699, 3.778, 22.402], [10.172, 2.751, 18.668], [8.751, 6.456, 15.491], [1.65, 3.946, 18.711], [3.202, -0.0, 21.01], [6.731, 1.157, 17.318], [8.45, 6.364, 21.3], [10.205, 7.778, 20.814], [1.555, 9.182, 18.877], [8.505, 1.358, 19.159], [10.202, 9.026, 22.401], [1.383, 1.393, 19.083], [3.203, 5.25, 21.013], [-0.193, 6.587, 17.455], [4.957, 1.296, 19.154], [1.451, 6.364, 21.298], [10.232, 4.175, 17.132], [6.504, 5.299, 14.663], [4.646, 3.686, 15.382], [8.452, 7.733, 22.771], [8.451, 10.175, 22.829], [6.675, 2.718, 18.647], [2.013, 3.584, 13.543], [4.759, 7.515, 15.429], [10.203, 2.526, 20.82], [8.471, -0.014, 17.562], [10.268, 8.088, 18.768], [3.302, 2.66, 18.772], [8.406, 9.149, 19.018], [4.953, 1.115, 21.299], [3.203, 7.777, 20.815], [1.451, 4.924, 22.825], [4.951, 4.924, 22.827], [6.705, 7.346, 15.36], [1.452, 1.114, 21.302], [8.453, 2.483, 22.775], [6.759, 6.436, 17.236], [4.919, 3.75, 18.538], [8.448, 4.924, 22.828], [6.7, 5.25, 21.012], [1.492, 6.601, 19.218], [6.705, 7.779, 20.814], [1.451, 7.732, 22.769], [6.704, 0.002, 21.012], [1.453, 10.173, 22.827], [3.219, 7.96, 18.677], [10.201, 3.778, 22.404], [10.212, 9.413, 17.186], [4.905, 6.754, 19.19], [8.44, 6.619, 19.144], [8.454, 1.115, 21.303], [10.199, 5.25, 21.014], [1.45, 0.748, 15.302], [0.42, 2.846, 15.318], [10.142, 5.123, 11.258], [6.725, 4.878, 12.518], [3.457, 6.059, 13.585], [3.246, 1.356, 17.233], [3.139, 4.465, 14.66], [2.744, 6.687, 17.122], [7.1, 8.971, 16.765], [6.667, 10.206, 11.051], [0.129, 1.014, 11.138], [1.284, 5.423, 17.611], [4.74, 5.495, 17.272], [2.158, 4.509, 16.077], [5.421, 0.331, 15.214]]}, "run_times": ["melt and quench of 2 cells with the learned potential PET-MAD, 64 runs (159 atoms): 2,550 to 6,234 s each on 4 vCPUs (AMD EPYC, Intel Xeon).", "r²SCAN relaxation, 128 runs (159 atoms): 99 to 938 s each on 16 vCPUs (AMD EPYC, Intel Xeon).", "HSE06 single point, 4 runs (159 atoms): 542 to 815 s each on 16 vCPUs (AMD EPYC, Intel Xeon)."]}